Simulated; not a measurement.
{"formula": "BaSr2SnSe4", "space_group": "Imma", "property": "electric field gradients and quadrupole couplings", "method": {"name": "r²SCAN+rVV10", "program": "dft", "known_error": "In our tests on 74 crystals, 83 quadrupole couplings of various elements lay typically 10% from the measured ones, and within 25% four times in five, though small ones can be far off."}, "notes": ["The gradients are for atoms at rest. Vzz is the tensor's principal value of largest size. A coupling is the size of eQVzz/h, for the isotope's tabulated quadrupole moment Q (Stone, IAEA, INDC(NDS)-0833, 2021). A site's number counts its element's sites in the structure's order.", "Spin–orbit coupling is left out, which can move the gradients at and beside Sn. In our tests it moved some heavy elements' by next to nothing, and Bi's in Bi₂Se₃ by over half.", "The remaining notes are on the crystal's structure and ground state.", "The gap in r²SCAN+rVV10 is typically 20 to 30% too narrow, by our tests."], "caution": "Some of these results are doubtful; see the notes after them.", "values": {"sites": {"Ba": {"Vzz_1e21_V_per_m2": -1.18, "asymmetry": 0.99, "isotope": "137Ba", "quadrupole_coupling_size_MHz": 6.75, "highest_NQR_line_MHz": 3.89}, "Sr1": {"Vzz_1e21_V_per_m2": -0.65, "asymmetry": 0.2, "isotope": "87Sr", "quadrupole_coupling_size_MHz": 4.83, "highest_NQR_line_MHz": 0.802}, "Sr2": {"Vzz_1e21_V_per_m2": 0.62, "asymmetry": 0.84, "isotope": "87Sr", "quadrupole_coupling_size_MHz": 4.54, "highest_NQR_line_MHz": 0.711}, "Sn": {"Vzz_1e21_V_per_m2": -0.44, "asymmetry": 0.57}, "Se1": {"Vzz_1e21_V_per_m2": -11.5, "asymmetry": 0.05}, "Se2": {"Vzz_1e21_V_per_m2": 11.4, "asymmetry": 0.02}}}, "structure": {"cell": {"a": 8.906, "b": 8.899, "c": 12.582}, "sites": [["Ba", "4a", 0, 0, 0], ["Sr", "4b", 0, 0, 0.5], ["Sr", "4c", 0.25, 0.25, 0.25], ["Sn", "4d", 0.25, 0.25, 0.75], ["Se", "8h", 0, 0.0034, 0.7452], ["Se", "8i", 0.2402, 0.25, 0.5017]], "relaxed_in": "r²SCAN+rVV10", "starting_structure": "a calculated one from the Alexandria database"}, "ground_state": {"method": "r²SCAN+rVV10", "program": "dft", "energy_above_hull_meV_per_atom": 69, "magnetic_order": "none"}, "notes_on_the_results": {"notes": ["Where the asymmetry is near 1, Vzz's sign and axis say little."]}, "run_times": {"this_property": ["r²SCAN+rVV10 single point with electric field gradients (16 atoms, 72 k-points): 36 s on 4 vCPUs (AMD EPYC)."]}}